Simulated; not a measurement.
{"formula": "Gd2ThP3", "space_group": "Immm", "property": "Mössbauer parameters", "of": {"nucleus": "155Gd"}, "method": {"name": "r²SCAN", "program": "dft", "known_error": "In our tests its isomer shifts missed 17 measured ones by 0.02 mm/s on average, of a range of 0.7."}, "notes": ["The parameters are for atoms at rest. Velocities are for the γ ray of 86.5 keV. The coupling is eQVzz, for the ground level's tabulated quadrupole moment Q of +1270 mb (Stone, IAEA, INDC(NDS)-0833, 2021).", "The isomer shift is against a source in SmPd₃, from the density at the nucleus by a straight line that is fitted to the measured shifts of 17 sites. Thirteen of those sites are in closely related silicides, and none is in an oxide. In our tests on three metals, Vzz was 0.4 to 1.6 times the measured one.", "Spin–orbit coupling is left out, which can move the gradients at and beside Gd and Th. In our tests it moved some heavy elements' by next to nothing, and Bi's in Bi₂Se₃ by over half.", "The gradients are those of the magnetic state, whose order, uneven filling of the orbitals or slight distortion can give a site a gradient or an asymmetry that the structure's symmetry forbids.", "Where the asymmetry is near 1, the signs and Vzz's axis say little.", "The remaining notes are on the crystal's structure and ground state.", "r²SCAN can choose the wrong magnetic order in a metal."], "structure": {"cell": {"a": 4.098, "b": 5.79, "c": 12.261}, "sites": [["Gd", "4i", 0, 0, 0.3331], ["Th", "2a", 0, 0, 0], ["P", "2d", 0.5, 0, 0.5], ["P", "4j", 0.5, 0, 0.1682]], "relaxed_in": "r²SCAN", "starting_structure": "a guess, made by putting other elements into another crystal's structure, and relaxing or resizing it with learned potentials"}, "values": {"sites": {"Gd": {"isomer_shift_mm_per_s": 0.54, "quadrupole_coupling_mm_per_s": -0.27, "Vzz_1e21_V_per_m2": -0.62, "asymmetry": 0.94, "Vzz_axis": "along c"}}}, "ground_state": {"method": "r²SCAN", "program": "dft", "energy_above_hull_meV_per_atom": 0, "magnetic_order": "antiferromagnetic"}, "notes_on_the_results": {"notes": ["No hyperfine field is given, since in our tests at Eu and Gd its contact part was 3 to 8 times the whole measured field."]}, "run_times": {"this_property": ["r²SCAN single point with electric field gradients, 2 runs (12 atoms, spin-polarised): 16 s (288 k-points) and 52 s (735 k-points) on 16 vCPUs."]}}